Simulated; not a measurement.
{"formula": "FeRhIr6", "space_group": "P4/mmm", "property": "magnetic ground state among collinear orders", "method": {"name": "r²SCAN", "program": "dft", "known_error": "On metals of V to Ni other than oxides and halides in our tests, it told rightly whether a magnet has a net moment or is an antiferromagnet in 82 of 96, made strong magnets' net moments 14% too large on average, and gave moments to 13 of 22 that have no magnetic order. Its competing phases and elements may have used any of our builds. Put on one zero, their energies agreed within 0.13 meV per atom in nine of ten, but about one magnetic run in fifty ended in another state."}, "notes": ["The moments are spins alone, and a site's is that within a sphere whose radius is about 0.4 of its atom's shortest bond.", "A label such as Ir3 counts that element's sites, in the structure's order.", "The values with spin–orbit coupling rest on a further run, with no atom moved and the spins started along c. All the others leave it out.", "r²SCAN puts the magnetic metals Cr, Fe and Co too low in energy beside many of their compounds, so one that has been made can seem unstable, most of all where that element is among its competing phases.", "Plain r²SCAN's moments in the antiferromagnetic metals that we tested were about right where the measured ones are large, but 1 to 2 μB too high where those are about 2 μB or less. Plain r²SCAN also gives moments, small or large, to many metals that have no magnetic order."], "caution": "Some of these results are doubtful; see the notes after them.", "structure": {"cell": {"a": 3.819, "c": 7.64}, "sites": [["Fe", "1a", 0, 0, 0], ["Rh", "1b", 0, 0, 0.5], ["Ir", "1c", 0.5, 0.5, 0], ["Ir", "1d", 0.5, 0.5, 0.5], ["Ir", "4i", 0, 0.5, 0.2488]], "relaxed_in": "r²SCAN", "starting_structure": "a calculated one from the Alexandria database"}, "values": {"magnetic_order": "antiferromagnetic", "kind_of_order_is_decided_in_this_method": true, "net_moment_μB_per_formula_unit": 0.0, "site_moments_μB": {"Fe": [3.22, -3.22], "Ir3": [0.04, -0.04, 0.0]}, "with_spin_orbit": {"sizes_of_spin_moments_μB": {"Fe": 3.18}}, "without_it_on_the_same_k_points": {"sizes_of_spin_moments_μB": {"Fe": 3.21}}, "list_of_orders": [{"order": "the ground state's order (spins opposed in half of the Fe–Fe pairs at 3.83 Å and none at 7.61 Å)", "energy_meV_per_magnetic_atom": -77}, {"order": "spins opposed in half of the Fe–Fe pairs at 3.83 Å and all at 7.61 Å", "energy_meV_per_magnetic_atom": -22}, {"order": "parallel spins", "energy_meV_per_magnetic_atom": 0}, {"order": "spins opposed in all of the Fe–Fe pairs at 3.83 Å and none at 7.61 Å", "energy_meV_per_magnetic_atom": 29}]}, "ground_state": {"method": "r²SCAN", "program": "dft", "energy_above_hull_meV_per_atom": 25}, "notes_on_the_results": {"notes": ["By their coarse meshes of k-points, the list's energies can be several meV off.", "Spins are opposed in half of the Fe–Fe pairs at 3.82 Å and in all at 5.40 Å. The spins form alternating (100) layers, 3.8 Å apart.", "This is the lowest state found from eight collinear starts. The list's distances and energies, per Fe, are from rougher runs with fewer k-points, on the structure relaxed from parallel spins. With the two compared states relaxed and with the full k-points, this state lies 74 meV per Fe below parallel spins. The list leaves out further states, from +55 up."]}}